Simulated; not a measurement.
{"formula": "TlAlVF6", "space_group": "Imma", "property": "magnetic ordering temperature, exchange couplings and magnons", "method": {"name": "r²SCAN+U (U = 1 eV on V) fit to collinear orders' energies, with a classical Monte Carlo", "program": "The DFT code and UppASD 6.0.2", "known_error": "On oxides and fluorides with a U it was mostly too low, and came within a quarter of the measured ordering temperature for 7 of 9 in our first test but only 1 of 11 in a second, where it gave 0.1 to 2 times the measured one, and it was far too high for a ferromagnetic iodide."}, "notes": ["These values belong to the calculated collinear order, which may well not be the real one, and another order would have others.", "The couplings are from the energies of collinear orders, with the relaxed crystal held. 14 runs were made, in cells of up to 36 atoms. The k-meshes have 24 to 48 points.", "The Curie–Weiss temperature is much rougher than an ordering temperature, and can have the wrong sign where couplings compete.", "A coupling's neighbours are the number of such pairs that an atom of its first site has, on average.", "With the same couplings, quantum spins S would have mean-field and Curie–Weiss temperatures (S + 1)/S times as large as these classical ones.", "With a U the couplings and magnons may still be too strong. Classical spins order too low, which can hide that in the temperature.", "The values leave out spin–orbit coupling.", "The remaining notes are on the crystal's structure and ground state.", "In our tests on five chlorides and bromides, the gap in r²SCAN with a U was up to 1.5 eV too narrow. We have tested no fluoride, whose gap may be several eV too narrow.", "With spin–orbit coupling a gap in r²SCAN+U is usually too narrow, so it needn't be nearer the real one than the gap without.", "r²SCAN+U can choose the wrong magnetic order, or give one to a crystal that really has none."], "caution": "Some of these results are doubtful; see the notes after them.", "values": {"neel_temperature_K": null, "mean_field_temperature_K": 19, "curie_weiss_temperature_K": -19, "model_keeps_the_order": true, "magnon_bandwidth_meV": 3.3, "fastest_magnon_speed_km_per_s": 1.8, "mean_spins_with_what_they_induce_μB": {"V": 3.0}, "chief_couplings": [{"pair": "V–V", "distance_Å": 3.59, "neighbours": 2, "spins": "opposed", "J_meV": -2.48}]}, "structure": {"cell": {"a": 7.106, "b": 7.177, "c": 10.053}, "sites": [["Tl", "4e", 0, 0.25, 0.6315], ["Al", "4c", 0.25, 0.25, 0.25], ["V", "4a", 0, 0, 0], ["F", "4e", 0, 0.25, 0.2847], ["F", "4e", 0, 0.25, 0.8976], ["F", "16j", 0.2206, 0.0726, 0.1263]], "relaxed_in": "r²SCAN+U (U = 1 eV on V)", "starting_structure": "a calculated one from the Alexandria database"}, "ground_state": {"method": "r²SCAN+U", "program": "dft", "energy_above_hull_meV_per_atom": 0, "magnetic_order": "antiferromagnetic"}, "notes_on_the_results": {"notes": ["They are fitted to E = −Σ J e·e over pairs of unit vectors, so a positive J favours parallel spins. There are 6 couplings, out to 7.2 Å, which take in those of longer bonds. Of the couplings, 5 are too small to tell from none, and taken as none. The fit misses the energies by 0.01 meV per spin, where those energies span 5.0 meV per spin.", "All of one atom's couplings add up to: V +4.96 meV. In such a sum each counts as positive where it favours this order. In the model, parallel spins lie 5.0 meV per spin above this order, with the structure held.", "In the model this order is stable against every small turn, so no spiral, canting or other order lies lower.", "In a classical Monte Carlo (UppASD) it orders at 0.63 K, against 19 K in mean field. Its couplings of over a twentieth of the strongest join the spins only into chains. The Monte Carlo's figure then rests on what little holds the order together, and on the shape of the sample that was simulated, so it isn't given as a value. Whether and where the real crystal orders would also depend on quantum fluctuations and on the anisotropy, which is left out.", "The magnons are from linear spin-wave theory without anisotropy. The long waves' speed in the slowest direction couldn't be settled."]}, "run_times": {"this_property": ["r²SCAN+U single point, 2 runs (18 atoms, 48 k-points, spin-polarised): 24 to 29 s each on 4 vCPUs (Intel Xeon).", "r²SCAN+U single point, 12 runs (36 atoms, 24 k-points, spin-polarised): 11 to 20 s each on 16 vCPUs (Intel Xeon), summing to 2.9 min.", "UppASD, classical Heisenberg Monte Carlo temperature scan with the model's ground state and spin waves (2 spins and 2 couplings per cell, supercells of some thousands of spins): 20 s on 16 vCPUs (AMD EPYC).", "Together these used 55 vCPU-minutes."]}}